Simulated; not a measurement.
{"formula": "K2Te3", "space_group": "Pnma", "property": "doping limits", "method": {"name": "r²SCAN+rVV10 supercells of the charged native defects, at one k-point, corrected for their size, and set against HSE06's band edges", "program": "VASP 6.6.1, with our DFT code for the band edges and the permittivity, and pydefect 0.10.1 for the correction", "known_error": "Where two crystals' limits differed by 0.75 eV or more, the one with the lower value had reached the higher measured carrier density in 26 of 26 p-type pairs, mostly against three oxides, and 36 of 47 n-type ones, and in wide gaps the limits can be too hopeful by 0.7 eV or more."}, "notes": ["The limits are from vacancies of K and Te; the vacancy of a whole Te₃ group; interstitial K and Te; the antisites K on Te and Te on K. Net charges are in brackets, with any spin. The elements' usual charges are no guide here, so each is taken with its electrons paired at growing charges of both signs, up to one that is too great for it, and beyond 4 only as far as its ions' full charges lead. One that involves only K keeps its usual charge, though. Unpaired electrons are tried where one of those states has a level for them. A listed state needn't be the defect's stable one anywhere in the gap, and at a high charge may include carriers that the host traps beside it. A defect that rebuilds its bonds in a way that wasn't calculated may cost less, which would make a limit too hopeful. No group was calculated as an interstitial. The supercell has 60 atoms, and its images lie 10.1 Å apart. There, at one mean-value k-point, away from Γ, VASP relaxed 91 defect structures with PBEsol, and then, with r²SCAN+rVV10, each defect's best at each charge that it held. A relaxation stops, often at its first step in the second functional, once it is predicted to gain under 4 meV more in the first or 8 meV in the second, and that gain is counted. One that runs out of steps may have up to 50 meV left. The size correction (after Kumagai and Oba) uses a static permittivity of 5 to 20 by axis.", "A limit is the Fermi level at which the first of these native defects costs nothing, and says nothing of whether a dopant dissolves or is shallow.", "The remaining notes are on the crystal's structure and ground state.", "Without spin–orbit coupling, a narrow gap in r²SCAN+rVV10 of a compound of Sb, Te, Hg or Tl can be too wide as well as too narrow."], "caution": "The crystal's structure or ground state is in some doubt; see the notes after the results.", "structure": {"cell": {"a": 15.983, "b": 10.077, "c": 4.569}, "sites": [["K", "8d", 0.1232, 0.0296, 0.2199], ["Te", "4c", 0.0169, 0.25, 0.696], ["Te", "4c", 0.2392, 0.25, 0.7915], ["Te", "4c", 0.3767, 0.25, 0.1882]], "relaxed_in": "r²SCAN+rVV10", "starting_structure": "a measured one from the Crystallography Open Database"}, "values": {"host_band_gap_eV": 1.26, "p_type_limit_above_valence_band_eV": -0.53, "n_type_limit_below_conduction_band_eV": null, "growth_for_these_limits": "the best for each doping"}, "ground_state": {"method": "r²SCAN+rVV10", "program": "our DFT code", "energy_above_hull_meV_per_atom": 0, "magnetic_order": "none"}, "notes_on_the_results": {"notes": ["Aligned by the mean electrostatic potential, HSE06's valence-band top lies 0.29 eV below r²SCAN+rVV10's, and its conduction-band bottom 0.17 eV above r²SCAN+rVV10's, whose gap is 0.80 eV with the supercell's settings. These values leave out spin–orbit coupling, which narrows the ground state's gap by 0.02 eV. The chemical potentials are bounded by the crystal's competing phases, calculated in our DFT code with r²SCAN+rVV10 at 0 K. Any lower form of its own formula is ignored.", "p-type limit: −0.53 eV, counted from the valence-band top into the gap, and so inside the band. Only with the Fermi level there would interstitial Te (2+) and the Te₃ vacancy (2+) cost nothing. This is in the growth that favours p-type doping most, with chemical potentials, counted from the elements at 0 K, of −1.79 eV for K and −0.24 eV for Te, in equilibrium with solid K₂Te₂ (structure by analogy). The limit depends on how stable solid K₂Te₂ really is, for which only a predicted structure was used.", "In that growth, with the Fermi level at the valence-band top, the formation energies, in the order in which the donors would pin it, are 1.05 eV for interstitial Te (2+), 1.05 eV for the Te₃ vacancy (2+), 0.77 eV for interstitial K (+), 1.06 eV for interstitial Te (+, spin 1/2), 1.19 eV for K on Te (+), 1.23 eV for Te on K (+) and 1.66 eV for the Te₃ vacancy (+, spin 1/2). Interstitial Te (2+) has 3 Te at 2.81 to 3.34 Å and 2 K at 3.26 Å, and 2 K atoms have moved 0.8 to 0.9 Å away from it.", "n-type limit: not settled, since the whole cell rearranged around one form of interstitial Te (4−), which might pin first. The structures that did settle put it at 0.00 eV or more, counted from the conduction-band bottom into the gap. Only with the Fermi level at that value would the K vacancy (−) and the Te vacancy (2−) cost nothing. This is with chemical potentials, counted from the elements at 0 K, of −2.02 eV for K and −0.09 eV for Te.", "In that growth, with the Fermi level at the conduction-band bottom, the formation energies, in the order in which the acceptors would pin it, are 0.00 eV for the K vacancy (−), 0.00 eV for the Te vacancy (2−), 0.25 eV for Te on K (3−), 0.34 eV for the Te vacancy (4−), 0.34 eV for Te on K (−), 1.21 eV for K on Te (3−), 1.72 eV for interstitial Te (4−), 1.48 eV for interstitial Te (3−, spin 1/2), 0.99 eV for interstitial Te (2−), 0.52 eV for the Te vacancy (−, spin 1/2), 0.66 eV for K on Te (−) and 1.74 eV for interstitial Te (−, spin 1/2). Where a defect costs more at a greater charge, by these energies it never takes that charge with the Fermi level in the gap. For the Te₃ vacancy (2−) and the Te₃ vacancy (4−) there is only a rough estimate from PBEsol, by which each would pin the Fermi level later. Around the K vacancy (−), its 8 nearest Te (at first 3.49 to 3.90 Å away) move by under 0.05 Å on average.", "The Te vacancy (2+), the Te vacancy (+), the Te₃ vacancy (4+), the Te₃ vacancy (3+), interstitial Te (4+), interstitial Te (3+), K on Te (3+), K on Te (2+), Te on K (3+) and Te on K (2+) are left out, since each doesn't hold that charge here, and takes electrons from the valence band or from distant atoms. The Te vacancy (3−) and K on Te (2−) are left out, since each doesn't hold that charge here, and gives electrons to the conduction band or to distant atoms. Whether a defect holds a charge was tested only in PBEsol or r²SCAN, so a state that is left out might be held with the Fermi level between r²SCAN's band edge and HSE06's. The p-type limit lies beyond r²SCAN's own band edge, so such a state could pin the Fermi level sooner. A hole or an electron in a wide orbital that is made of a band's own states is taken to move with that band's edge from r²SCAN to HSE06. The formation energies above include that change, which is 0.29 eV for interstitial Te (−, spin 1/2) and 0.34 eV for K on Te (3−).", "The remaining notes are on the crystal's structure and ground state.", "Learned potentials relaxed some other structures of this formula and put them higher, and DFT didn't calculate them, so one may still be lower."]}, "run_times": {"this_property": ["Our DFT code, r²SCAN single point, 2 runs (20 atoms): 26 s (60 k-points) and 32 s (16 k-points) on 4 vCPUs.", "Our DFT code, r²SCAN single point with band energies, 2 runs (20 atoms, 36 k-points): 34 s (bands at 26 k-points) and 93 s (bands at 73 k-points) on 4 vCPUs (Intel Xeon 6975P-C).", "Our DFT code, HSE06 single point with band energies (20 atoms, 20 k-points, bands at 4 k-points): 6.3 min on 32 vCPUs (Intel Xeon).", "Our DFT code, r²SCAN single point with band energies (20 atoms, 32 k-points, bands at 4 k-points): 49 s on 4 vCPUs (Intel Xeon Platinum 8488C).", "Our DFT code, r²SCAN DFPT Γ-point phonons, permittivity and Born charges with their ground state (20 atoms, 36 k-points, 312-point k-mesh for the density and further k-points of its own for the field's response): 23 s on one H100 GPU.", "pydefect, finite-size charge corrections, 110 runs: 2 to 4 s each on 4 vCPUs, summing to 4.8 min.", "Its runs, timed or not, include those on the perfect crystal, and any on an element, but not those behind its hull of competing phases."]}}